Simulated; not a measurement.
{"formula": "La2IrPdAs2O2", "space_group": "P-4m2", "property": "plasma frequency and Fermi velocity", "method": {"name": "r²SCAN", "program": "The DFT code and BoltzTraP2 26.3.1", "known_error": "In our tests on 28 metals, its plasma frequencies missed the measured ones by 13% in the median and were mostly too high, most of all in the magnets Fe and FeSn, at 1.7 and 2.6 times the measured."}, "notes": ["BoltzTraP2 interpolated the bands from 858 irreducible k-points. The sums over the Fermi surface are at 300 K, without spin–orbit coupling. The plasma frequency is Drude's, unscreened. All electrons are taken to have one mean free path λ, which isn't calculated. Correlations that make electrons heavier are left out."], "structure": {"cell": {"a": 4.193, "c": 8.443}, "sites": [["La", "2g", 0, 0.5, 0.3618], ["Ir", "1a", 0, 0, 0], ["Pd", "1b", 0.5, 0.5, 0], ["As", "2g", 0, 0.5, 0.8451], ["O", "1c", 0.5, 0.5, 0.5], ["O", "1d", 0, 0, 0.5]], "relaxed_in": "r²SCAN", "starting_structure": "a calculated one from the Open Quantum Materials Database"}, "values": {"plasma_frequency_eV": 3.66, "rms_fermi_velocity_1e5_m_per_s": 4.48, "resistivity_times_mean_free_path_1e-16_ohm_m2": 19.3, "lowest_plasma_frequency_eV": 0.44, "highest_plasma_frequency_eV": 4.47, "resistivity_times_mean_free_path_along_best_axis_1e-16_ohm_m2": 12.9, "resistivity_times_mean_free_path_along_worst_axis_1e-16_ohm_m2": null}, "ground_state": {"method": "r²SCAN", "program": "dft", "energy_above_hull_meV_per_atom": 29, "magnetic_order": "none"}, "notes_on_the_results": {"notes": ["The plasma frequency is 4.47 eV in the ab plane and 0.44 along c, with a root mean square of 3.66. On their own k-mesh, these sums have 0.47 states per eV and atom at the Fermi level.", "The resistivity times λ is 12.9 × 10⁻¹⁶ Ω m² in the ab plane and 1200 along c, with a harmonic mean of 19.3. A product of over 999 isn't given as a value, since it is only rough, and the k-mesh's noise can make it far too low."]}, "run_times": {"this_property": ["r²SCAN single point with band energies, 2 runs (8 atoms, 294 k-points): 21 s (bands at 60 k-points) and 31 s (bands at 140 k-points) on 4 vCPUs.", "r²SCAN single point with band energies, 5 runs (8 atoms, 294 k-points): from 14 s (bands at 320 k-points) to 26 s (bands at 858 k-points) on 16 vCPUs (AMD EPYC), summing to 94 s.", "BoltzTraP2, band interpolation and Boltzmann transport, 4 runs (8 atoms, 4 bands): from 3 s (60 irreducible k-points) to 8 s (858 irreducible k-points) on 4 vCPUs (AMD EPYC), summing to 19 s.", "Together these used 30 vCPU-minutes."]}}